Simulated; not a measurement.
{"step": "CH2NC(CH3)NCH2* → CH2NC(CH3)NCH* + H*", "face": "δ-Ni₂Si(100)", "about": "Part of a network of reactions for the thermal atomic layer deposition of Ni2Si on itself. The slab was cut from the crystal at rev-vdW-DF2's lattice (a = 5.016, b = 3.715, c = 7.040 Å), and is 6.9 Å thick, with its lowest 44% of atoms held and Ni outermost. In rev-vdW-DF2 it had the lowest surface energy, by only 1 to 3%, of 57 endings of 9 low-index faces that aren't polar, each in its smallest cell, at chemical potentials midway between those of the film's equilibria with its two neighbouring solids. In rev-vdW-DF2's tests of this slab with Cl, CO and an adatom, a finer k-mesh than the energies' moved an energy of adsorption by up to 0.007 eV (0.5%), a wider cell (where the site was the same) by 0.009 eV (0.7%), and more held layers by 0.07 eV (5.0%), where the percentages are of those energies' mean size. The film is taken to be this form of the crystal, though it may grow in another, or be amorphous.", "method": "Plane-wave PAW DFT in our DFT code. rev-vdW-DF2 made the structures and vibrations, from starts that learned potentials proposed, and r²SCAN+rVV10, optB88-vdW and RPBE are single points on those structures. optB88-vdW is close kin to rev-vdW-DF2, so their agreement shows little, and RPBE has no dispersion, so it binds large fragments too weakly. A star marks what is adsorbed. Each fragment is alone in its cell on a clean face, where a film that grows is crowded and rough. Energies are electronic, with no zero-point energy unless they say so. The slab is Ni48Si24, with its lowest 32 atoms held, in a cell of 1.05 nm² by 25 Å, with a dipole correction. Its k-mesh is 2×2 shifted for structures and 3×3 for energies, which are extrapolated from a Gaussian smearing of 0.2 eV. Each energy had a search for lower electronic states. rev-vdW-DF2's also tested for a magnet, and the other methods have spin only where it found one. Wavenumbers are with the slab held still, so by the reduced mass the stretch of a bond to one of its atoms is too low, by up to about half where that atom is much the lighter. Reactants and products are each at their lowest found, and apart, from runs that aren't among those timed here. Atoms count as bonded within 1.22 times the sum of their covalent radii plus 0.1 Å, and hollows of different stacking aren't told apart.", "search": "The learned potential PET-MAD began 18 scans and 40 guesses with the bonds half made, and refined the lowest, which it also tried at 24 other places. Another learned potential climbed from 32 copies of the lowest tops. DFT tried 3 of the lowest paths, and a lower one may exist. Moves between sites and conformers are taken to be faster than the step. One calculator jumped between all these structures, which is the likely cause of any warning on its trajectory's energy.", "known_errors": ["Against 15 barriers of small molecules on Ru, Rh, Ir and NiAl, derived from measurements (three are those of functionals that match molecular beams, one of them RPBE), the mean absolute error was 0.41 eV (46% of the mean size) in rev-vdW-DF2, 0.50 (55%) in r²SCAN+rVV10, 0.35 (39%) in optB88-vdW and 0.16 (18%) in RPBE. On average rev-vdW-DF2 put the 7 from the gas 0.56 eV (77%) too low, the 5 splittings on the surface 0.29 eV (31%) too low and the 3 recombinations 0.28 eV (22%) too high. In rev-vdW-DF2, 29 differences between them of over 0.2 eV (0.87 on average) were 58% off, and 86% had the right sign. So rev-vdW-DF2 missed our pass mark (0.2 eV and 25%, with differences under 50% off and 85% right in sign). RPBE met it. Trends between faces are barely tested. No measured case had a halogen, a precursor or a large ligand, or was on Mo or a silicide.", "A random 162 steps were searched again on PET-MAD alone, about three times as hard and from another seed. In rev-vdW-DF2 its top was over 0.1 eV lower (about 14% of a typical barrier) in 24, and that much higher in 11. Only 10 of the lower ones were converged saddles that lead to the products, and those were at most 0.5 eV lower.", "As a test of the program alone, VASP made r²SCAN+rVV10 single points on the same structures for 1099 steps of smaller fragments without spin. Its barriers differed from our DFT code's by a mean 0.004 eV (0.6% of their mean size), and by at most 0.03."], "outcome": "The top is a saddle that was converged on DFT's forces, with a negative curvature along its mode. DFT relaxations from its two sides gave the structures before and after it. Those could stop at 0.05 eV/Å, so either may be a shelf and no true minimum.", "top_above_the_reactants_eV": {"rev-vdW-DF2": 0.88, "r²SCAN+rVV10": 0.83, "optB88-vdW": 0.99, "RPBE": 0.99, "range": "0.16 eV, 17% of their mean size (0.16 eV without RPBE)"}, "reaction_energy_eV": {"rev-vdW-DF2": 0.53, "r²SCAN+rVV10": 0.49, "optB88-vdW": 0.62, "RPBE": 0.42, "range": "0.20 eV, 39% of their mean size (0.13 eV without RPBE)", "signs": "agree"}, "rates": {"about": "By transition-state theory, at kT/h over the highest in free energy of the top and the two sides, with no tunnelling, diffusion or count of equivalent paths. Where two fragments meet, a constant is per site, and is to be multiplied by both coverages. The adsorbate's atoms vibrate harmonically on a rigid slab, with imaginary modes and those under 50 cm⁻¹ raised to that, which understates the entropy of what is loosely bound.", "°C": [200, 300, 400], "forward": {"rev-vdW-DF2_zero_point_change_to_the_top_eV": -0.16, "rev-vdW-DF2_prefactor_over_the_top_at_300_°C_per_s": "9.2e+12", "log10_rate_constant_per_s": {"rev-vdW-DF2": [5.2, 6.6, 7.6], "r²SCAN+rVV10": [5.7, 7.1, 8.0], "optB88-vdW": [4.0, 5.7, 6.8], "RPBE": [4.0, 5.6, 6.8], "range": [1.7, 1.5, 1.2], "range_without_RPBE": [1.7, 1.4, 1.2]}}, "backward": {"rev-vdW-DF2_zero_point_change_to_the_top_eV": 0.01, "rev-vdW-DF2_prefactor_over_the_top_at_300_°C_per_s": "2.2e+12", "log10_rate_constant_per_s": {"rev-vdW-DF2": [8.5, 9.2, 9.7], "r²SCAN+rVV10": [8.6, 9.3, 9.8], "optB88-vdW": [8.3, 9.0, 9.5], "RPBE": [6.2, 7.3, 8.0], "range": [2.4, 2.0, 1.8], "range_without_RPBE": [0.3, 0.3, 0.3]}}}, "in_rev-vdW-DF2": {"apart": {"CH2NC(CH3)NCH2*": "C to 1 Ni (×2); N to 1 Si; N to 1 Ni", "CH2NC(CH3)NCH*": "C to 1 Ni (×2); N to 1 Si; N to 1 Ni", "H*": "H to 2 Ni"}, "along_the_path": {"before": {"eV_against_the_top_on_the_structures_mesh": -0.91, "parting_C11–H13_Å": 1.1, "bonded": "C to 1 Ni (×2); N to 1 Si; N to 1 Ni"}, "top": {"eV_against_the_top_on_the_structures_mesh": 0.0, "parting_C11–H13_Å": 1.82, "bonded": "C to 1 Ni; N to 1 Si; N to 1 Ni; C to 2 Ni; H to 1 Ni"}, "after": {"eV_against_the_top_on_the_structures_mesh": -0.18, "parting_C11–H13_Å": 2.59, "bonded": "C to 1 Ni; N to 1 Si; N to 1 Ni; C to 2 Ni; H to 1 Ni and 1 Si"}}, "at_the_top": {"bonds_to_the_slab_Å": {"C1–Ni(s)": [1.99], "N4–Si(s)": [1.85], "N10–Ni(s)": [1.92], "C11–Ni(s)": [1.94, 2.19], "H13–Ni(s)": [1.49]}, "own_bonds_Å": {"C1–N4": 1.44, "N4–C5": 1.33, "C5–C6": 1.49, "C5–N10": 1.34, "N10–C11": 1.35}, "bader_charge_e": -0.98, "bader_charges_e": {"C1": 0.18, "N4": -1.41, "C5": 1.03, "C6": 0.03, "N10": -1.2, "C11": 0.26}, "work_function_eV": {"clean": 4.95, "with_it": 4.16}, "d_band_centre_of_the_bonded_atoms_when_clean_eV": -1.43, "largest_move_of_a_slab_atom_Å": 0.44, "wavenumbers_cm-1": "520i 86 105 148 183 224 259 300 310 355 404 468 495 529 575 603 656 803 828 950 996 1021 1095 1142 1186 1213 1347 1400 1405 1417 1456 1463 1844 2936 2944 2990 2993 3014 3056", "structure_Å": "C1 0.00 0.00 1.38; H2 -0.85 0.55 1.80; H3 0.22 -0.90 1.98; N4 1.13 0.88 1.21; C5 2.28 0.86 1.89; C6 2.59 -0.18 2.92; H7 3.59 -0.02 3.33; H8 2.53 -1.18 2.47; H9 1.85 -0.14 3.73; N10 3.14 1.86 1.63; C11 4.44 1.86 1.27; H12 5.06 2.62 1.78; H13 5.25 0.26 1.56; Ni(s) -0.45 -0.33 -0.53; Si(s) 1.22 1.40 -0.57; Ni(s) 2.99 2.96 0.05; Ni(s) 5.31 0.58 0.10"}}, "run_times": ["a search for a fragment's poses with the learned potential PET-MAD (85 atoms): 715 s on 16 vCPUs (AMD EPYC).", "a search for a step's saddles with the learned potential PET-MAD (85 atoms): 1,194 s on 16 vCPUs (AMD EPYC).", "rev-vdW-DF2 search for a saddle and its ends in our DFT code, with the learned potential PET-MAD choosing the steps (85 atoms): 575 s on 16 vCPUs (AMD EPYC).", "rev-vdW-DF2 relaxation of a slab in our DFT code (72 atoms): 23 s on 16 vCPUs (AMD EPYC).", "rev-vdW-DF2 single point on a slab in our DFT code, with a search for lower electronic states, 3 runs (72 to 85 atoms): 17 to 272 s each on 16 vCPUs (AMD EPYC).", "r²SCAN+rVV10 single point on a slab in our DFT code, with a search for lower electronic states, 2 runs (72 to 85 atoms): 100 to 136 s each on 16 vCPUs (AMD EPYC).", "optB88-vdW single point on a slab in our DFT code, with a search for lower electronic states, 2 runs (72 to 85 atoms): 37 to 118 s each on 16 vCPUs (AMD EPYC, Intel Xeon).", "RPBE single point on a slab in our DFT code, with a search for lower electronic states, 2 runs (72 to 85 atoms): 30 to 38 s each on 16 vCPUs (AMD EPYC).", "searches for saddles and their ends with a learned potential, and not DFT (85 atoms): 18 s on one shared H100.", "rev-vdW-DF2 force constants of an adsorbate by finite differences in our DFT code, 3 runs (85 atoms): 311 to 557 s each on 16 vCPUs (AMD EPYC)."]}